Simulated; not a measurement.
{"title": "A matched pair for the selective deposition of Ru: Ru(chd)(CO)₃, with no inhibitor, on Ru(0001) and on ZrO₂", "precursor": "Ru(chd)(CO)₃ [tricarbonyl(1,3-cyclohexadiene)ruthenium]", "co-reactant": "H₂ [hydrogen]", "series": ["Selective deposition: each precursor, with no inhibitor, on two surfaces. The first is bare Ru(0001), and the second is hydroxylated monoclinic ZrO₂(-111), with 4.5 bridging OH per nm²", "Selective deposition: Ru(chd)(CO)₃ [tricarbonyl(1,3-cyclohexadiene)ruthenium], with no inhibitor, on two surfaces. The first is bare Ru(0001), and the second is each member in turn"], "method": "Plane-wave PAW DFT, on periodic slabs. Learned potentials quenched any glass and proposed the poses and paths, and r²SCAN+rVV10 refined the lowest, so it gives the structures, bond lengths and charges. The other functionals' energies are single points on those structures, with hybrids only where the slab has a gap. A lower pose or path may exist, and only a few sorts of first reaction were searched.", "known_errors": "Such calculations failed our test of whether they predict a measured selectivity. A kinetic rule, which we fixed beforehand, turned their energies into a call of growth on one surface, on the other, or with no selectivity. It was right for 22 of 50 published cases (44%), where always saying “no selectivity” is right for 25. Of the 25 selective cases it got 6 and had 3 backwards, and it called 9 of the other 25 selective. Where all the functionals agreed it was right for 19 of 38. On 24 further cases it got 11, as does that same guess. This tests the slabs, the energies and that rule together, and says nothing of any one energy's accuracy. The simpler comparisons of rates that are given here weren't tested themselves, and neither they nor the methods' agreement should be read as a forecast of whether or where a film grows. Each surface is one small, ideal patch, which is taken to stay as it is. A rate is that of the most reactive site that was found, however scarce, so a face with few such sites can seem as reactive as one with many. Steps, grain boundaries, dirt, later reactions, the precursor's decomposition in the gas and the growth of nuclei are left out, so a ratio of first steps' rates isn't a film's selectivity. This method's transition states missed our check against measurements: r²SCAN+rVV10 put 18 of 19, mostly of small molecules on silicon and metals, lower against the gas than experiments do, and was off by 0.38 eV on average (76% of their mean size, or 3.7 decades in a rate at 250 °C), and rev-vdW-DF2 by 0.30 eV (59%). A second check judged r²SCAN+rVV10's mean errors by pass marks that we fixed beforehand. Its measurements are mostly of small molecules, and its desorptions mostly of weakly bound ones, near 200 K. The 55 free-energy barriers to desorption from metals were 22% off, mostly too high, which passes, but is no better than guessing one value for all (rev-vdW-DF2 was 30% off, mostly too low, and misses). Without Au and Ag r²SCAN+rVV10's error is 32%, which would miss. The 31 on bare oxides and graphite were 18% off, which passes (rev-vdW-DF2 was 29% off, and misses). The 20 prefactors of desorption were 1.5 decades off, mostly too high, which only just passes, but is no better than guessing one value for all. The 16 free-energy barriers to a first reaction on metals were 26% off, mostly too low, which misses (rev-vdW-DF2 was 26% off, mostly too low, and misses). The 14 free-energy barriers to a layer's decomposition on metals were 51% off, mostly too high, which misses, and is no better than guessing one value for all (rev-vdW-DF2 was 50% off, and misses). The worst was four times too high, in a perfect layer that left its fragments no free site, and 3 more layers gave no value. The 10 chances that a precursor reacts at a collision were 4.2 decades off, too high in 8, which misses, and is no better than guessing one value for all (rev-vdW-DF2 was 4.0 decades off, too high in 8, and misses). About half of those references are our estimates from the dose that saturates a face, whereas the calculation is for its best site. The 12 chances that H₂ or CH₄ reacts at a collision with a metal were 1.6 decades off, too high in 12, which passes (rev-vdW-DF2 was 1.0 decades off, too high in 10, and passes). The 43 full layers' densities were 27% off, which misses. On metals the outcome was right for 42 of 43 molecules that react on heating, and 18 of 27 that leave whole, which misses. Another 5 of its slowest cases hadn't ended. No rate was checked for a precursor of Mo, Ru or Hf, on a native oxide, or for any precursor on a layer.", "definitions": "Energies are electronic ones, in eV, with no zero-point term. A binding energy, a top and a reaction energy count from the surface and the molecule apart, and are negative where they lie lower. A reaction's top is its highest saddle, or what stands in for one, and its products may lie higher still. Its barrier is that top above the whole molecule's bound state, as it's given. No barrier was searched between that state and the gas or a path's start, so the desorption barrier is taken as the binding's size. A reaction's values are those of the site where its path was followed, and its product may lie lower at another. A table of the fastest reaction's rates takes each method's own fastest at each temperature. A star marks what is bound to the surface, and ·H a molecule or ligand that has taken up a hydrogen.", "rates": {"about": "Rates are by transition-state theory, from each named method's energies on r²SCAN+rVV10's structures, with a value for each temperature. The spread is the range of the methods' logarithms. rev-vdW-DF2 and optB88-vdW are close kin, so their agreement shows little. Gases are ideal, with their translation, rigid rotation, symmetry number and spin. Calculated vibrations are r²SCAN+rVV10's harmonic ones, of the whole molecule and of the surface's light atoms that it engages. A small imaginary one counts as real, and any under 50 cm⁻¹ is raised to that. Estimated vibrations come from a rule of ours, which turns a gas's rigid motions into soft vibrations and is fitted to calculated ones, so their prefactors are only typical ones. On 919 calculated states, most of them outside that fit, it misses the free energy's thermal part by 12% on average (about 13-fold in a rate at 280 °C), and by far more with bulky ligands, so it's shifted to match a like calculated state where there is one. Where H₂ meets a precursor's fragment, the estimate for a top or an added product is instead the median of the like calculated ones, which misses those by 7% on average. Every site is taken to cover 0.2 nm², to match the calculated one, to ignore its neighbours and to trap each molecule that strikes it while it's empty. Desorption follows from that by detailed balance. “At once” marks a constant over kT/h, about 10¹³ s⁻¹, where this theory fails and no spread is given. A reaction's rate is how fast an unreacted site is converted for good, if that were its only reaction. A product can fall back until its by-product leaves, or until a further step uses it up, which is assumed to take a second. Only the time that a site spends unreacted is counted, so a rate can exceed that step's. An H atom that splits off an arriving molecule on a metal is assumed not to return. The rate includes the wait for a molecule, so it can't exceed the collisions, and methods that all reach that limit may still differ on the barrier. Tunnelling, other conformers and a weakly bound molecule's free gliding are left out, so the spread isn't the whole error. These are single steps on an ideal face, and not rates of growth.", "celsius": [150, 250, 350], "pressures_Pa": {"precursor": 10, "co-reactant": 100}}, "surfaces": {"Ru(0001)": {"is": "bare Ru(0001)", "work_function_eV": {"r²SCAN+rVV10": 5.15}}, "ZrO₂": {"is": "hydroxylated monoclinic ZrO₂(-111), with 4.5 bridging OH per nm²", "note": "Every OH bridges two Zr, whereas half of those on the like face of HfO₂ are terminal, so the two differ in their sites as well as their cation.", "slab's_band_edges_from_the_vacuum_eV": {"r²SCAN+rVV10": {"highest_filled": -6.52, "lowest_empty": -2.09}, "HSE06-D3(BJ)": {"highest_filled": -7.22, "lowest_empty": -1.67}}}}, "precursor_on_the_clean_surfaces": {"Ru(0001)": {"cell": "1.01 nm², 64 atoms before the gas, 3×3 k-points and 540 eV", "whole_molecule": {"held_by": "9 bonds between its C and the face's Ru, 3 bonds between its O and the face's Ru and 3 bonds between its Ru and the face's Ru", "shortest_distances_Å": {"its C to the face's Ru": 2.13, "its O to the face's Ru": 2.13, "its Ru to the face's Ru": 2.76}, "its_most_stretched_bond": "C–O, by 9%", "bader_charge_of_the_bound_molecule_e": -1.49, "binding_energy_eV": {"r²SCAN+rVV10": -4.23, "rev-vdW-DF2": -3.58, "optB88-vdW": -3.28, "spread": "0.95 eV (22%)"}, "vibrations": "calculated", "desorption": {"log10_prefactor_per_second_at_250_C": 20.9, "log10_rate_constant_per_second": {"r²SCAN+rVV10": [-29.4, -19.8, -13.3], "rev-vdW-DF2": [-21.7, -13.5, -8.0], "optB88-vdW": [-18.2, -10.7, -5.6], "spread": [11.2, 9.1, 7.7]}}}, "fastest_reaction_by_r²SCAN+rVV10_at_250_C": {"equation": "Ru(chd)(CO)₃ → Ru(chd)(CO)₂* + CO*", "doubts": ["Some of these results are doubtful; see the notes after them."], "sort": "scission of its Ru–CO bond", "lengths_at_its_top_Å": {"Ru–C, parting": 2.95}, "bader_charge_of_the_gas's_atoms_at_its_end_e": -1.12, "barrier_eV": {"r²SCAN+rVV10": 0.16, "rev-vdW-DF2": 0.14, "optB88-vdW": 0.06, "spread": "0.10 eV (62%)"}, "reaction_energy_eV": {"r²SCAN+rVV10": -4.79, "rev-vdW-DF2": -4.15, "optB88-vdW": -3.99, "spread": "0.80 eV (17%)"}, "vibrations": "calculated", "log10_prefactor_per_second_at_250_C": 13.0, "notes_on_the_results": {"doubts": ["Its reaction energy is that of a lower form of the product, to which no way was calculated."]}}, "log10_rate_of_the_fastest_reaction_per_site_per_second": {"r²SCAN+rVV10": [4.2, 4.1, 4.1], "rev-vdW-DF2": [4.2, 4.1, 4.1], "optB88-vdW": [4.2, 4.2, 4.1], "spread": [0.0, 0.1, 0.0]}, "other_reactions": [{"equation": "Ru(chd)(CO)₃ → C₉H₇O₃Ru* + H*, by C–H scission", "doubts": ["Some of these results are doubtful; see the notes after them."], "r²SCAN+rVV10": {"reaction_energy_eV": -3.67}, "notes_on_the_results": {"doubts": ["Another proposed path, which might be lower, came to nothing in DFT."]}}]}, "ZrO₂": {"cell": "1.33 nm², 126 atoms before the gas, 1×1 k-points and 540 eV", "whole_molecule": {"held_by": "1 bond between its O and the face's Zr and 1 hydrogen bond between its O and the face's H", "shortest_distances_Å": {"its O to the face's Zr": 2.67, "its O to the face's H": 2.07}, "bader_charge_of_the_bound_molecule_e": -0.02, "binding_energy_eV": {"r²SCAN+rVV10": -0.89, "rev-vdW-DF2": -0.66, "optB88-vdW": -0.9, "HSE06-D3(BJ)": -1.0, "ωB97M-V": -0.91, "spread": "0.34 eV (38%)"}, "vibrations": "calculated", "desorption": {"log10_prefactor_per_second_at_250_C": 18.3, "log10_rate_constant_per_second": {"r²SCAN+rVV10": [9.0, 10.8, 12.0], "rev-vdW-DF2": [11.7, 13.0, "at once"], "optB88-vdW": [8.9, 10.7, 11.9], "HSE06-D3(BJ)": [7.7, 9.7, 11.1], "ωB97M-V": [8.7, 10.6, 11.8], "spread": [4.0, 3.3, null]}}}, "fastest_reaction_by_r²SCAN+rVV10_at_250_C": {"equation": "Ru(chd)(CO)₃ → Ru(chd)(CO)₂* + CO", "sort": "loss of its CO to the gas", "lengths_at_its_top_Å": {"Ru–C, parting": 2.48, "Ru–O, forming": 2.54}, "barrier_eV": {"r²SCAN+rVV10": 1.33, "rev-vdW-DF2": 1.32, "optB88-vdW": 1.27, "HSE06-D3(BJ)": 1.51, "ωB97M-V": 1.48, "spread": "0.24 eV (18%)"}, "reaction_energy_with_the_by_product_in_the_gas_eV": {"r²SCAN+rVV10": 0.29, "rev-vdW-DF2": 0.48, "optB88-vdW": 0.23, "HSE06-D3(BJ)": 0.13, "ωB97M-V": 0.02, "spread": "0.46 eV (159%)"}, "desorption_barrier_of_the_by_product_eV": {"r²SCAN+rVV10": 0.37, "rev-vdW-DF2": 0.29, "optB88-vdW": 0.34, "HSE06-D3(BJ)": 0.32, "ωB97M-V": 0.26, "spread": "0.11 eV (30%)"}, "vibrations": "calculated", "log10_prefactor_per_second_at_250_C": 12.8}, "log10_rate_of_the_fastest_reaction_per_site_per_second": {"r²SCAN+rVV10": [-7.6, -6.4, -5.7], "rev-vdW-DF2": [-10.2, -8.6, -7.4], "optB88-vdW": [-6.8, -5.8, -5.1], "HSE06-D3(BJ)": [-6.5, -7.1, -6.2], "ωB97M-V": [-9.2, -7.8, -6.8], "spread": [3.7, 2.8, 2.3]}, "other_reactions": [{"equation": "Ru(chd)(CO)₃ → RuC₉H₈O₃*, with new covalent bonds", "doubts": ["Some of these results are doubtful; see the notes after them."], "r²SCAN+rVV10": {"reaction_energy_eV": -0.67}, "notes_on_the_results": {"doubts": ["At 250 °C its product mostly falls back.", "Its reaction energy is that of a lower form of the product, to which no way was calculated."]}}, {"equation": "O–H* + Ru(chd)(CO)₃ → O–Ru(CO)₃(chd·H)*", "r²SCAN+rVV10": {"reaction_energy_eV": -0.38}, "notes_on_the_results": {"doubts": ["A path with a saddle 1.27 eV lower was passed over, for its poorer product or its other stages."]}}]}}, "co_reactant_on_the_clean_surface": {"Ru(0001)": {"cell": "1.01 nm², 64 atoms before the gas, 3×3 k-points and 510 eV", "doubts": ["Some of these results are doubtful; see the notes after them."], "whole_molecule": {"held_by": "2 bonds between its H and the face's Ru", "shortest_distances_Å": {"its H to the face's Ru": 1.7}, "its_most_stretched_bond": "H–H, by 28%", "bader_charge_of_the_bound_molecule_e": -0.07, "binding_energy_eV": {"r²SCAN+rVV10": -0.68, "rev-vdW-DF2": -0.51, "optB88-vdW": -0.43, "spread": "0.25 eV (37%)"}, "vibrations": "calculated", "desorption": {"log10_prefactor_per_second_at_250_C": 14.7, "log10_rate_constant_per_second": {"r²SCAN+rVV10": [7.1, 8.5, 9.5], "rev-vdW-DF2": [9.1, 10.2, 10.9], "optB88-vdW": [10.1, 11.0, 11.6], "spread": [3.0, 2.5, 2.1]}}}, "fastest_reaction_by_r²SCAN+rVV10_at_250_C": {"equation": "H₂ → H* + H*", "doubts": ["Some of these results are doubtful; see the notes after them."], "sort": "scission of its H–H bond", "lengths_at_its_top_Å": {"H–H, parting": 1.17}, "bader_charge_of_the_gas's_atoms_at_its_end_e": -0.56, "barrier_eV": {"r²SCAN+rVV10": 0.02, "rev-vdW-DF2": 0.03, "optB88-vdW": 0.04, "spread": "0.02 eV"}, "top_eV": {"r²SCAN+rVV10": -0.66, "rev-vdW-DF2": -0.48, "optB88-vdW": -0.38, "spread": "0.28 eV (42%)"}, "reaction_energy_eV": {"r²SCAN+rVV10": -1.38, "rev-vdW-DF2": -1.17, "optB88-vdW": -1.04, "spread": "0.34 eV (25%)"}, "vibrations": "calculated", "notes_on_the_results": {"doubts": ["By r²SCAN+rVV10 at 250 °C its H could return within a second, so its rate holds only if that H is carried off."]}}, "log10_rate_of_the_fastest_reaction_per_site_per_second": {"r²SCAN+rVV10": [6.3, 6.2, 6.2], "rev-vdW-DF2": [6.3, 6.2, 6.2], "optB88-vdW": [6.3, 6.2, 6.2], "spread": [0.0, 0.0, 0.0]}, "notes_on_the_results": {"doubts": ["The bound molecule has a bond far longer than in the gas (H–H, by 28%), so it's only loosely called whole."]}}}, "co_reactant_on_what_the_precursor_leaves_at_250_C": {"ZrO₂": {"the_fragment": "It's the product of Ru(chd)(CO)₃ → Ru(chd)(CO)₂* + CO. The fragment is taken as given. By r²SCAN+rVV10 at 250 °C and 10 Pa it forms at 10^-6.4 s⁻¹ for each site. An atom that is called the face's may be the fragment's.", "cell": "1.33 nm², 145 atoms before the gas, 1×1 k-points and 540 eV", "whole_molecule": {"held_by": "no bond or hydrogen bond, going by distances", "shortest_distances_Å": {"its H to the face's Zr": 3.35}, "bader_charge_of_the_bound_molecule_e": 0.0, "binding_energy_eV": {"r²SCAN+rVV10": -0.12, "rev-vdW-DF2": -0.1, "optB88-vdW": -0.13, "HSE06-D3(BJ)": -0.15, "ωB97M-V": -0.14, "spread": "0.05 eV (42%)"}, "vibrations": "calculated", "desorption": {"log10_prefactor_per_second_at_250_C": 13.2, "log10_rate_constant_per_second": {"r²SCAN+rVV10": [12.9, 13.0, 13.0], "rev-vdW-DF2": ["at once", "at once", 13.1], "optB88-vdW": [12.7, 12.8, 12.8], "HSE06-D3(BJ)": [12.5, 12.7, 12.7], "ωB97M-V": [12.6, 12.8, 12.8], "spread": [null, null, 0.4]}}}, "fastest_reaction_by_r²SCAN+rVV10_at_250_C": {"equation": "Ru(chd)(CO)₂* + H₂ → Ru(chd)(CO)₂(H₂), which leaves the face", "sort": "displacement of the whole fragment from the face", "lengths_at_its_top_Å": {"Ru–O, parting": 2.9, "Ru–H, forming": 2.42}, "barrier_eV": {"r²SCAN+rVV10": 0.77, "rev-vdW-DF2": 0.74, "optB88-vdW": 0.75, "HSE06-D3(BJ)": 0.82, "ωB97M-V": 0.81, "spread": "0.08 eV (10%)"}, "top_eV": {"r²SCAN+rVV10": 0.65, "rev-vdW-DF2": 0.64, "optB88-vdW": 0.61, "HSE06-D3(BJ)": 0.67, "ωB97M-V": 0.67, "spread": "0.06 eV (9%)"}, "reaction_energy_with_the_by_product_in_the_gas_eV": {"r²SCAN+rVV10": 0.91, "rev-vdW-DF2": 0.73, "optB88-vdW": 0.99, "HSE06-D3(BJ)": 0.94, "ωB97M-V": 0.83, "spread": "0.26 eV (29%)"}, "desorption_barrier_of_the_by_product_eV": {"r²SCAN+rVV10": 0.72, "rev-vdW-DF2": 0.55, "optB88-vdW": 0.75, "HSE06-D3(BJ)": 0.81, "ωB97M-V": 0.72, "spread": "0.26 eV (36%)"}, "vibrations": "calculated", "log10_prefactor_per_second_at_250_C": 12.4}, "log10_rate_of_the_fastest_reaction_per_site_per_second": {"r²SCAN+rVV10": [-3.3, -1.7, -0.6], "rev-vdW-DF2": [-3.1, -1.5, -0.4], "optB88-vdW": [-3.1, -1.4, -0.3], "HSE06-D3(BJ)": [-3.6, -1.9, -0.7], "ωB97M-V": [-3.6, -1.9, -0.8], "spread": [0.5, 0.5, 0.5]}, "other_reactions": [{"equation": "Ru(chd)(CO)₂* + H₂ → RuH(CO)₂(chd·H)*", "doubts": ["Some of these results are doubtful; see the notes after them."], "r²SCAN+rVV10": {"top_eV": 0.74}, "notes_on_the_results": {"doubts": ["At 250 °C its product mostly falls back.", "At its path's end the fragment's metal has lost its last bond to the face, which the equation doesn't show.", "Its saddle is very loose, or another motion's.", "Its path passes through a reacted state 0.3 eV below its product in r²SCAN+rVV10, in which the new bonds aren't yet those of the equation. The reaction may stop there, and that earlier step has no rate of its own here."]}}, {"equation": "Ru(chd)(CO)₂* + H₂ → Ru(chd)(CO)(H₂)* + CO", "r²SCAN+rVV10": {"top_eV": 1.3, "reaction_energy_with_the_by_product_in_the_gas_eV": 1.39}}]}}, "comparison": {"about": "These are calculated steps on ideal slabs, and no forecast of whether or where a film grows, even where the methods agree. A rule that we built on such steps called 22 of 50 published cases of selective deposition rightly (44%), where always saying “no selectivity” gets 25. What follows comes from the same states as the rates above. The precursor's uptake is how often an empty site gains it for at least a second. Where the bound molecule stays that long, every collision is assumed to count, less any that a calculated saddle before that state turns back. Otherwise it's the collisions times the chance of its likeliest reaction that leaves its central atom there. It has a range where a product can fall back or carry that atom off, or where the whole molecule, if it ignored its neighbours, would fill most sites but leaves within a second, as the further step that uses that state up takes a second or no time. Where r²SCAN+rVV10 has a by-product leave within that second, its calculated exit is the further step, and gives no range.", "log10_of_the_precursor's_uptake_on_Ru(0001)_over_that_on_ZrO₂": {"r²SCAN+rVV10": ["7.5 to 11.8", "7.5 to 10.6", "7.4 to 9.8"], "rev-vdW-DF2": ["11.1 to 14.4", "10.4 to 12.7", "9.8 to 11.5"], "optB88-vdW": ["8.4 to 11.0", "8.2 to 10.0", "8.0 to 9.2"], "spread": [3.6, 2.9, 2.4]}, "at_250_C": "By r²SCAN+rVV10, on Ru(0001) the precursor binds by 4.2 eV and stays, and is assumed to be taken up at every collision, which is an upper limit, as any barrier on its way in is left out. On ZrO₂ the precursor is taken up by reacting (Ru(chd)(CO)₃ → Ru(chd)(CO)₂* + CO), at about 10^-6 s⁻¹, or at about 10^-3 s⁻¹ if the product of another path (Ru(chd)(CO)₃ → RuC₉H₈O₃*, with new covalent bonds), which can fall back, is used up at once. Its calculated uptake is at least tenfold faster on Ru(0001) by all 3 methods."}}